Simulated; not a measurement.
{"film": "amorphous In–Ga–Zn oxide (In:Ga:Zn = 1:1:2)", "defect": "one added H", "method": "Plane-wave PAW DFT in VASP 6.6.1, with the potentials In_d, Ga_d_GW, Zn, O and H, at 450 eV, in a periodic amorphous cell of about 72 metal atoms, made self-consistent at the one k-point (¼, ¼, ¼). Each run begins with a rough one in PBEsol, which in a charged cell gives a BRMIX warning, as it starts from neutral atoms. Every run is a single point at a structure that r²SCAN relaxed in our DFT code, in a cell that a learned potential had quenched. A defect's structure is a minimum from a search about one site. It needn't be the lowest there, nor its charge the stable one. The cell has one defect for about 100 O, and a uniform background cancels any charge. Its O are matched to the perfect film's by the least movement, which also names any vacant site, and a distance from the defect is from the nearest of that site and its H. r²SCAN and LAK are meta-GGAs, and HSE06 is a screened hybrid. A shift is a core electron's binding energy, as XPS sees it, less its element's mean in the perfect cell. An initial-state shift has no hole, and is that of the depth of r²SCAN's 1s level, for the metals too. A shift with the hole comes from the cost in total energy of taking an electron from one atom's O 1s, In 3d, Ga 2p or Zn 2p shell and out of the cell, while the valence electrons relax, without spin, and the atoms and the other core electrons are held. That cost less the 1s level's depth is set against its mean over eight O, or two atoms of that metal, drawn at random from the perfect cell, and the difference is added to the initial-state shift. A defect's cell is aligned with the perfect one on the levels of the half of the atoms that lie furthest from the defect. The atoms described are any hydroxyl's O, the nearest metal to any H on metal and, where electrons are trapped, the nearby metal or pair of metals whose spheres gain most s electrons in r²SCAN. Beside an H, those must also match the metals that hold the electrons in our DFT code. If that leaves no O or no metal, the most changed one is added, which is that within 4 Å whose 1s level the defect moves most, up or down. In, Ga and Zn count as bonded to O within 2.65, 2.35 and 2.5 Å, and to H within 2.45, 2.2 and 2.25, and H to O within 1.3.", "film's_making": "The film is modelled by 8 cubic, periodic and stoichiometric cells of 162 atoms, with no surface and no hydrogen of their own. A learned potential cooled each from a melt, at 30 K/ps from 1,900 to 700 K, at no pressure. Most compositions were cooled more slowly, but those like this one then tend to crystallise. r²SCAN relaxed the cells to zero pressure, though a cube keeps a shear stress of about 1 GPa, and aged them: it put a vacancy (neutral, and +2) or a proton at each O, or a hydride beside each metal atom, relaxed, undid that and relaxed again, and kept any form that was over 0.04 eV lower with no O–O or metal–metal bond. A wider search can still find lower ones. A sputtered or ALD film isn't made so, and its structure may differ.", "known_errors": "An initial-state shift can have the wrong sign beside a defect: in our first 450 or so defects, r²SCAN's hole added 0.4 to 1.0 eV at a hydroxyl, and took 0.3 to 1.0 eV from a metal with trapped electrons, 0.2 ± 0.1 from a hydride's metal and 0.1 ± 0.2 from an O beside a vacancy. Beside a charged defect that was alone, with no free carriers, the shifts would be roughly 0.2 eV higher for each positive charge and lower for each negative one, which can be 100% of them, and that isn't added. The few drawn atoms leave the zero of the shifts with a hole unsure by about 0.04 eV, or 8% of a shift of 0.5 eV. In five defects' cells, a cutoff of 600 eV or four k-points moved r²SCAN's shifts by at most 0.01 eV, or 2% of their mean size. Between gases, such shifts were within about 5% of those of PySCF with all electrons, though each metal had only two or three gases. No larger cell was tried, and no second code has repeated a film.", "lab_check": "Against hydroxyls' measured O 1s shifts in eight crystalline hydroxides and oxyhydroxides, r²SCAN's were 14% (0.16 eV) off on average, mostly too small, which passes our bar of 25%. LAK's and HSE06's were 12% off. In amorphous InGaZnO₄, ZnGa₂O₄ and ZnAl₂O₄, seven separations of O 1s from a metal's line, less the same in that metal's own oxide, were 92% (0.23 eV) off in r²SCAN, which misses that bar, though the sources themselves scatter by 0.1 to 0.3 eV. The shifts of metal–metal bonds in GaSe and InSe had the right sign and were 33% too small, but are too few for a test. No shift at a vacancy or a hydride was checked.", "series": "XPS shifts: added H atoms in amorphous In–Ga–Zn oxide (In:Ga:Zn = 1:1:2)", "cell": {"name": "cell 3, site 87", "atoms_with_no_defect": "In18 Ga18 Zn36 O90", "side_Å": 12.61, "film's_density_g/cm³": 5.67}, "charge": "−1", "hydrogen_is": "a hydroxyl", "atoms_within_4_Å_of_the_defect_or_described_below,_by_their_numbers_in_this_cell,_xyz_in_Å": "H 162: 0.00 0.00 0.00; O 133: 0.85 -0.13 0.45; O 102: -1.04 1.78 0.97; O 87: -0.92 0.09 -2.09; Zn 64: 2.35 0.26 -0.89; In 4: 0.94 1.66 1.79; Zn 47: -2.51 0.12 -0.80; Zn 48: 1.19 -1.76 1.94; O 97: -2.77 -0.37 1.10; O 146: -0.16 -2.90 0.85; Zn 52: -1.71 -1.89 1.63; Zn 49: -1.49 2.74 -0.66; In 3: 1.08 -2.96 -0.76; Ga 32: 0.02 1.43 -2.97; O 140: 2.42 -1.65 -1.63; O 110: 1.84 1.39 -2.45; O 94: 2.68 2.06 0.34; O 93: -0.43 -1.50 3.12; Ga 34: -1.10 -1.53 -2.99; Ga 21: -2.68 1.46 1.96; O 86: -2.94 -1.63 -1.54; O 130: -0.35 3.05 -2.22; O 95: -0.37 -3.04 -2.27; O 157: -3.26 1.91 -1.05; In 15: 3.41 -0.23 2.31", "about_this_form": ["In r²SCAN this form's highest filled level lies over the conduction edge or within 0.3 eV of it, so in a larger cell the band may take its electrons.", "Its H is bonded as at charge +1, and metals nearby trap the two further electrons. Except in Ga-rich films with no In, such forms nearly always lie over their site's form at +1 in HSE06, even with the Fermi level at the conduction edge.", "The film doesn't go back once this defect is undone, so its changes include a lasting rearrangement."], "atoms": [{"line": "O 1s of atom 133", "is": "a hydroxyl's O", "neighbours_(and_how_many_O_each_metal_has)": "Zn at 2.05 Å (5 O), In at 2.24 Å (6 O), Zn at 2.24 Å (4 O); H at 0.972 Å", "from_the_defect_Å": 0.97, "in_the_perfect_film": "Zn at 1.88 Å (4 O), In at 2.15 Å (6 O), In at 2.16 Å (5 O), Zn at 2.17 Å (5 O)", "moved_from_there_Å": 1.18, "initial-state_shift_in_r²SCAN_eV": 0.56, "of_which_the_change_from_the_perfect_film_eV": 0.41, "shift_with_the_hole_eV": {"r²SCAN": 0.97, "LAK": 1.08, "HSE06": 0.97}}, {"line": "In 3d of atom 15", "is": "a metal with a share of the trapped electrons", "neighbours": "O at 2.13, 2.15, 2.19 and 2.31 Å; nearest metal Zn at 2.72 Å", "from_the_defect_Å": 4.12, "in_the_perfect_film": "O at 2.08, 2.11, 2.12, 2.12 and 2.16 Å; nearest metal Ga at 2.94 Å", "moved_from_there_Å": 0.47, "s_electrons_gained_in_r²SCAN": 0.15, "initial-state_shift_in_r²SCAN_eV": -0.08, "of_which_the_change_from_the_perfect_film_eV": 0.01, "shift_with_the_hole_eV": {"r²SCAN": -0.64, "LAK": -0.68, "HSE06": -0.76}}], "other_atoms_within_4_Å": {"columns": "the atom (and its neighbours), its distance from the defect in Å, its initial-state shift in r²SCAN, and the change in that from the perfect film, in eV", "rows": ["O 102 (InGaZn) 2.28 -0.39 -0.17", "O 87 (Ga2Zn) 2.28 0.25 0.12", "Zn 64 (5 O) 2.53 -0.39 -0.14", "In 4 (6 O) 2.62 0.09 0.15", "Zn 47 (4 O) 2.64 0.14 0.23", "Zn 48 (4 O) 2.88 0.54 0.33", "O 97 (GaZn3) 3.00 -0.08 0.09", "O 146 (InZn3) 3.02 -0.34 -0.22", "Zn 52 (4 O) 3.02 0.09 -0.01", "Zn 49 (4 O) 3.18 -0.02 0.02", "In 3 (4 O) 3.25 0.09 0.01", "Ga 32 (4 O) 3.30 -0.21 0.05", "O 140 (InZn2) 3.35 -0.16 -0.05", "O 110 (Ga2Zn) 3.37 0.15 0.12", "O 94 (In2GaZn) 3.40 -0.45 0.15", "O 93 (GaZn3) 3.49 0.29 -0.06", "Ga 34 (5 O) 3.54 -0.09 0.03", "Ga 21 (5 O) 3.63 -0.34 0.00", "O 86 (In2GaZn) 3.70 0.01 0.04", "O 130 (InGaZn) 3.79 -0.19 -0.03", "O 95 (InGaZn) 3.81 -0.18 0.02", "O 157 (Zn4) 3.92 -0.01 0.17"]}, "initial-state_shifts_in_r²SCAN_of_the_cell's_89_O_other_than_a_hydroxyl's": {"mean_change_from_the_perfect_film_of_the_12_within_4_Å_eV": 0.02, "greatest_eV": {"here": 0.74, "at_the_same_sites_in_the_perfect_film": 0.83}, "number_over_+0.8_eV": {"here": 0, "at_the_same_sites_in_the_perfect_film": 1}}, "rough_addition_to_the_shifts_beside_the_defect_if_it_were_alone,_with_no_background_or_free_carriers,_as_a_point_charge_in_the_film's_calculated_static_permittivity_eV": -0.24, "mean_seconds_for_one_hole_on_16_vCPUs,_with_the_last_two_starting_from_r²SCAN's_orbitals": {"the start in PBEsol": 421, "r²SCAN": 692, "LAK": 805, "HSE06": 4009}, "run_times": ["r²SCAN ground state, with core levels and field gradients, in VASP, 2 runs (162 to 163 atoms): 491 to 623 s each on 16 vCPUs (Intel Xeon).", "single points with a core hole in r²SCAN, then LAK, then HSE06, in VASP, 2 runs (163 atoms): 4,365 to 7,495 s each on 16 vCPUs (AMD EPYC, Intel Xeon).", "LAK ground state, with core levels and field gradients, in VASP (163 atoms): 643 s on 16 vCPUs (Intel Xeon).", "HSE06 ground state, with core levels and field gradients, in VASP (163 atoms): 3,029 s on 16 vCPUs (Intel Xeon)."]}